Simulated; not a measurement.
{"formula": "FeTaSe4", "space_group": "P2/m", "property": "band gap", "method": {"name": "HSE06, without phonons or spin–orbit coupling", "program": "dft", "known_error": "In our tests HSE06 left no gap in two magnets that are measured to have one of about 1 eV or more."}, "notes": ["The calculation keeps the crystal's symmetry, so it could miss a gap that needs orbitals or charges to order, or atoms to pair.", "The remaining notes are on the crystal's structure and ground state.", "Without a U, r²SCAN+rVV10 can turn an insulating sulfide or selenide with moments into a metal, as r²SCAN did GaV₄S₈ in our tests, though most such metals had no gap in HSE06 either.", "r²SCAN+rVV10 can give a metal moments that are too large, or that the real one lacks, and can choose the wrong order."], "caution": "The crystal's structure or ground state is in some doubt; see the notes after the results.", "structure": {"cell": {"a": 6.239, "b": 3.558, "c": 6.031, "beta": 90.39}, "sites": [["Fe", "1a", 0, 0, 0], ["Ta", "1e", 0.5, 0.5, 0], ["Se", "2m", 0.3355, 0, 0.7408], ["Se", "2n", 0.1646, 0.5, 0.2428]], "relaxed_in": "r²SCAN+rVV10", "starting_structure": "a calculated one from the Alexandria database"}, "values": {"band_gap_eV": 0.0}, "ground_state": {"method": "r²SCAN+rVV10", "program": "dft", "energy_above_hull_meV_per_atom": 58, "band_gap_eV": 0.0, "band_gap_with_spin_orbit_eV": 0.0, "magnetic_order": "antiferromagnetic"}, "notes_on_the_results": {"notes": ["The valence and conduction bands overlap, by at least 0.13 eV.", "The remaining notes are on the crystal's structure and ground state.", "The crystal's relaxation moved far from the starting structure.", "Another structure of this formula, one built by analogy with a form of TaRuTe₄, in space group Pmn2_1, lies 39 meV per atom below the crystal."]}, "run_times": {"this_property": ["HSE06 single point with band energies, 2 runs (12 atoms, 50 k-points, bands at 12 k-points, spin-polarised): 97 s to 1.9 min each on 16 vCPUs.", "PBEsol+U single point, 7 runs (12 atoms, 8 k-points, spin-polarised): 11 to 24 s each on 4 vCPUs (Intel Xeon), summing to 2.1 min.", "PBEsol+U search for the lowest filling of the orbitals (12 atoms, 8 k-points, spin-polarised, light settings): 5.1 min on 4 vCPUs (Intel Xeon).", "Together these used 85 vCPU-minutes."]}}